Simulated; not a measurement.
{"material": "amorphous SiO₂/largely crystalline HfO₂ with an oxide layer of 75% Ge and 25% Ta", "family": "dipole layers between amorphous silica and largely crystalline hafnia", "design": {"dopant": "Ta", "codopant": "Ge", "share": 75}, "added_cations_1e14_per_cm2": {"Ge": 5.44, "Ta": 1.81}, "method": "Learned potentials made this structure. NEP89 quenched the two films, and PET-MAD relaxed them, and then, with every mass set to 25 u, melted the middle of the stack at 5000 K, held it at 3200 K for 4.5 ps, cooled it to 1400 K in 9 ps and then to 100 K, and relaxed it. r²SCAN at 500 eV (PAW, Γ point, dipole correction) then relaxed it for up to 12 steps, towards 0.12 eV/Å. Atoms tagged 0 stayed where the potentials put them, and those tagged 2 moved as one body. The undoped stacks' and crystalline oxides' values were calculated beforehand in the DFT code, with the same PAW files. A threshold shift is the vacuum step of a blank, which is the same stack with a layer of HfO₂, less this stack's.", "check_against_measurements": "This method missed its check: for six elements, differences between mean shifts were 0.32 V off, where 0.25 was allowed and predicting no change gives 0.44. That supports a large change's direction, and not its size. The other quantities are unchecked. No measured shift was compared for Ge.", "limits": "There is no silicon channel, gate metal or fixed charge, and the layer was put at the interface by hand. The potentials have no explicit long-range electrostatics. PET-MAD's energies favour large dipoles more than r²SCAN's do, so it probably exaggerates differences between layers. The slab's free faces can set its gap. The melt's height is fixed by an assumed volume for each oxide, which the added thickness mostly repeats.", "note": "This is one small glass. Its step scatters from glass to glass by 0.6 to 1.2 V, depending on the layer, so only the mean of many is a prediction. A state's shares are as the DFT code divides it among the atoms, and another division would give other shares.", "zero_of_the_shifts": "The blank only adds HfO₂ to HfO₂, which should shift nothing, yet its vacuum step lies 0.26 ± 0.05 V from that of the stack with no layer, for an unknown cause. So the zero of these shifts is unsure by about that much, and those from the blank were mostly more negative than the measured ones. This layer's mean shift is negative from the blank and positive from the stack with no layer, so the calculation doesn't show which way it moves a threshold.", "threshold_shift_of_all_cells_V": {"mean": -0.209, "standard_error": 0.072, "cells": 126, "mean_from_the_stack_with_no_layer": 0.06}, "r2SCAN": {"vacuum_step_hafnia_less_silica_eV": -3.563, "slab_gap_eV": 2.285, "highest_filled_state_shares": {"O": 0.95, "Si": 0.05, "Hf": 0.0, "Ge": 0.0, "Ta": 0.0}, "lowest_empty_state_shares": {"O": 0.38, "Si": 0.0, "Hf": 0.18, "Ge": 0.01, "Ta": 0.43}, "threshold_shift_V": 2.815, "largest_force_left_eV_per_angstrom": 0.092, "dopants": {"Ge": {"effective_coordination_number": 4.24, "oxygen_bond_angstrom": 1.78, "share_of_its_oxygens_on_Si": 0.32, "share_of_its_oxygens_on_Hf": 0.64}, "Ta": {"effective_coordination_number": 5.04, "oxygen_bond_angstrom": 1.95, "share_of_its_oxygens_on_Si": 0.0, "share_of_its_oxygens_on_Hf": 0.91}}, "Si_O_Si_bridges": 43, "oxygens_on_one_Si": 11, "O_O_bonds": 0}, "structure_from_the_learned_potentials": {"cell_angstrom": [10.5, 10.5, 29.0], "elements": "O Si Si O Si Si O O O O O O O O Si Si O Si O O Si O Si O O O O O O O O O Si Si Si Si O Si O O O O O O O O O Si Si Si O O Si O Si Si Si O O Si O Si O O O O O O O O Si O O O O Hf O Hf Hf O O Hf O O Hf O O O O O O O O O Hf O O O O Hf Hf O Hf Hf Hf O O Hf O Hf O O Hf Hf Hf O Hf O Hf Hf O Hf O O O O O O O O O O O O Hf O O Hf O O Hf Hf O O O O O O Ge O O Ge O Ta O Ge O Ge O Ge Ge O O O O O O O Ta", "tags": "0011110101001001111010101000011110000011100111111000010001011110000010012121122121112112222211121212122112222122222112121111111221211112222112121111111111111111111111111", "positions_angstrom": [[3.792, 8.636, 7.631], [7.759, 6.128, 5.898], [9.462, 1.219, 9.483], [7.588, 2.506, 16.32], [0.086, 8.717, 8.981], [0.855, 8.072, 11.922], [2.529, 9.743, 5.702], [3.963, 5.205, 9.787], [0.84, 8.974, 7.505], [9.629, 7.391, 8.902], [9.82, 1.981, 8.034], [0.315, 0.647, 6.014], [0.968, 8.357, 10.334], [5.934, 2.507, 5.608], [5.158, 8.145, 8.372], [5.998, 10.225, 13.334], [7.79, 3.432, 11.704], [3.239, 1.046, 9.039], [3.328, 10.27, 10.098], [5.305, 6.587, 7.99], [10.269, 1.71, 12.546], [7.894, 6.068, 7.509], [4.765, 5.123, 11.186], [7.062, 10.428, 5.562], [6.32, 3.177, 9.582], [6.581, 5.103, 5.45], [7.075, 1.338, 7.76], [5.059, 8.904, 5.325], [7.426, 7.683, 5.489], [5.132, 8.394, 9.959], [1.092, 6.544, 12.412], [5.853, 0.43, 10.301], [7.288, 4.202, 10.372], [0.003, 4.905, 6.037], [1.467, 10.311, 6.787], [2.9, 5.617, 5.831], [6.392, 8.9, 7.63], [5.436, 4.038, 5.915], [4.531, 3.583, 11.691], [3.981, 6.098, 12.234], [7.963, 1.399, 9.937], [0.161, 3.307, 5.884], [8.515, 2.015, 5.711], [6.324, 5.418, 10.923], [9.838, 8.384, 12.469], [10.259, 1.772, 10.938], [2.772, 2.242, 10.056], [7.29, 2.486, 12.879], [6.332, 1.546, 9.18], [7.073, 1.446, 6.141], [10.377, 5.223, 7.636], [4.625, 1.343, 8.339], [3.629, 8.592, 5.995], [8.593, 4.903, 9.676], [6.535, 8.962, 5.991], [9.963, 1.967, 6.414], [4.356, 5.309, 8.255], [2.859, 2.023, 12.822], [9.2, 5.596, 5.316], [3.042, 2.922, 11.471], [2.083, 8.908, 12.658], [4.774, 9.816, 10.685], [9.874, 10.14, 9.314], [1.372, 5.433, 5.363], [4.016, 4.548, 5.244], [2.956, 5.472, 7.457], [5.168, 4.098, 7.531], [2.117, 0.875, 7.86], [8.783, 1.897, 13.374], [3.246, 7.139, 5.423], [9.157, 5.873, 8.489], [6.295, 1.242, 12.839], [4.276, 7.458, 23.756], [0.598, 6.328, 19.317], [0.778, 10.272, 23.711], [6.036, 10.498, 19.64], [4.445, 1.446, 20.073], [0.778, 3.653, 22.221], [4.278, 8.904, 22.234], [9.574, 3.896, 18.098], [6.03, 5.068, 21.739], [2.303, 5.362, 19.649], [8.989, 9.106, 18.022], [7.814, 3.898, 20.033], [4.277, 3.652, 22.223], [0.905, 9.904, 17.766], [3.699, 9.203, 17.48], [6.029, 10.317, 21.749], [0.777, 5.018, 23.696], [7.775, 10.272, 23.71], [7.78, 5.019, 23.696], [2.528, 5.066, 21.74], [2.865, 1.316, 17.895], [9.613, 1.422, 18.148], [2.262, 10.127, 19.323], [7.775, 2.214, 23.752], [0.715, 9.126, 20.147], [7.775, 7.459, 23.755], [0.935, 2.7, 16.206], [6.026, 6.314, 23.326], [8.017, 6.021, 15.634], [4.275, 2.212, 23.754], [0.778, 8.906, 22.236], [0.851, 2.603, 18.352], [7.965, 2.614, 18.356], [2.528, 2.538, 21.939], [9.528, 7.791, 21.944], [7.777, 8.905, 22.235], [9.526, 10.318, 21.754], [6.132, 5.106, 19.658], [6.026, 7.791, 21.943], [2.526, 10.319, 21.752], [9.526, 6.313, 23.326], [9.526, 1.071, 23.335], [2.527, 6.314, 23.326], [4.272, 9.185, 19.997], [9.504, 5.307, 19.588], [0.777, 2.214, 23.751], [9.652, 10.397, 19.576], [6.026, 1.067, 23.333], [6.664, 3.467, 13.994], [2.378, 2.771, 14.604], [2.645, 0.573, 14.967], [5.467, 1.006, 17.846], [2.631, 3.81, 18.294], [9.242, 4.576, 15.311], [3.085, 7.04, 19.028], [9.526, 2.539, 21.94], [4.281, 10.27, 23.708], [4.495, 2.58, 15.857], [4.278, 5.018, 23.696], [6.221, 8.836, 18.286], [7.782, 6.515, 19.938], [7.691, 1.123, 19.676], [9.608, 2.66, 15.305], [9.528, 5.066, 21.739], [6.025, 2.539, 21.94], [7.776, 3.653, 22.222], [2.528, 7.792, 21.944], [4.298, 4.144, 20.074], [4.227, 0.297, 16.335], [2.527, 1.069, 23.334], [7.829, 9.149, 20.136], [0.777, 7.458, 23.755], [0.709, 3.87, 20.067], [0.997, 1.148, 19.768], [8.982, 8.161, 15.384], [7.428, 9.474, 13.3], [1.66, 10.006, 13.926], [4.904, 9.608, 12.305], [5.967, 3.501, 18.3], [4.502, 7.982, 18.561], [5.393, 10.24, 14.863], [10.152, 9.485, 16.383], [1.971, 4.151, 11.568], [7.757, 7.892, 18.701], [0.464, 2.772, 13.658], [6.116, 3.372, 15.645], [9.621, 0.541, 15.657], [8.531, 8.18, 13.603], [2.392, 5.448, 12.663], [2.561, 4.679, 14.243], [5.481, 6.504, 18.488], [0.37, 0.321, 13.08], [1.02, 8.956, 15.18], [6.329, 5.041, 16.067], [7.728, 6.66, 13.761], [8.342, 6.606, 17.575], [4.244, 2.582, 18.641]]}, "structure_after_r2SCAN": {"cell_angstrom": [10.5, 10.5, 29.0], "elements": "O Si Si O Si Si O O O O O O O O Si Si O Si O O Si O Si O O O O O O O O O Si Si Si Si O Si O O O O O O O O O Si Si Si O O Si O Si Si Si O O Si O Si O O O O O O O O Si O O O O Hf O Hf Hf O O Hf O O Hf O O O O O O O O O Hf O O O O Hf Hf O Hf Hf Hf O O Hf O Hf O O Hf Hf Hf O Hf O Hf Hf O Hf O O O O O O O O O O O O Hf O O Hf O O Hf Hf O O O O O O Ge O O Ge O Ta O Ge O Ge O Ge Ge O O O O O O O Ta", "tags": "0011110101001001111010101000011110000011100111111000010001011110000010012121122121112112222211121212122112222122222112121111111221211112222112121111111111111111111111111", "positions_angstrom": [[3.792, 8.636, 7.631], [7.759, 6.128, 5.898], [9.43, 1.204, 9.442], [7.495, 2.525, 16.126], [0.069, 8.71, 8.942], [0.879, 8.087, 11.814], [2.529, 9.743, 5.702], [3.956, 5.232, 9.79], [0.84, 8.974, 7.505], [9.601, 7.394, 8.916], [9.82, 1.981, 8.034], [0.315, 0.647, 6.014], [1.023, 8.325, 10.237], [5.934, 2.507, 5.608], [5.158, 8.145, 8.372], [5.991, 10.228, 13.22], [7.809, 3.46, 11.646], [3.228, 1.073, 9.018], [3.292, 10.319, 10.102], [5.305, 6.587, 7.99], [10.217, 1.747, 12.43], [7.894, 6.068, 7.509], [4.784, 5.156, 11.166], [7.062, 10.428, 5.562], [6.304, 3.167, 9.577], [6.581, 5.103, 5.45], [7.075, 1.338, 7.76], [5.059, 8.904, 5.325], [7.426, 7.683, 5.489], [5.094, 8.389, 9.959], [1.114, 6.602, 12.415], [5.835, 0.41, 10.281], [7.284, 4.212, 10.315], [0.003, 4.905, 6.037], [1.467, 10.311, 6.787], [2.9, 5.617, 5.831], [6.392, 8.9, 7.63], [5.436, 4.038, 5.915], [4.52, 3.619, 11.675], [4.022, 6.135, 12.234], [7.943, 1.378, 9.94], [0.161, 3.307, 5.884], [8.515, 2.015, 5.711], [6.337, 5.433, 10.885], [9.853, 8.422, 12.326], [10.255, 1.812, 10.842], [2.765, 2.313, 9.98], [7.239, 2.496, 12.761], [6.301, 1.536, 9.157], [7.073, 1.446, 6.141], [10.377, 5.223, 7.636], [4.625, 1.343, 8.339], [3.629, 8.592, 5.995], [8.606, 4.893, 9.663], [6.535, 8.962, 5.991], [9.963, 1.967, 6.414], [4.356, 5.309, 8.255], [2.808, 2.062, 12.72], [9.2, 5.596, 5.316], [3.03, 2.986, 11.389], [2.09, 8.971, 12.517], [4.731, 9.818, 10.645], [9.855, 10.122, 9.317], [1.372, 5.433, 5.363], [4.016, 4.548, 5.244], [2.956, 5.472, 7.457], [5.168, 4.098, 7.531], [2.117, 0.875, 7.86], [8.726, 1.893, 13.271], [3.246, 7.139, 5.423], [9.157, 5.873, 8.489], [6.248, 1.254, 12.76], [4.167, 7.567, 23.482], [0.497, 6.409, 19.038], [0.67, 10.381, 23.438], [5.956, 10.56, 19.372], [4.334, 1.53, 19.814], [0.669, 3.761, 21.948], [4.17, 9.013, 21.96], [9.477, 3.944, 17.836], [5.921, 5.176, 21.466], [2.188, 5.429, 19.374], [8.918, 9.118, 17.797], [7.715, 4.006, 19.768], [4.168, 3.76, 21.95], [0.789, 10.0, 17.572], [3.599, 9.246, 17.237], [5.921, 10.426, 21.476], [0.668, 5.126, 23.423], [7.667, 10.38, 23.437], [7.671, 5.128, 23.423], [2.419, 5.175, 21.467], [2.777, 1.356, 17.676], [9.517, 1.491, 17.907], [2.186, 10.232, 19.088], [7.666, 2.323, 23.478], [0.631, 9.206, 19.898], [7.666, 7.567, 23.481], [0.842, 2.717, 16.032], [5.918, 6.423, 23.053], [7.987, 6.051, 15.423], [4.167, 2.321, 23.481], [0.669, 9.014, 21.963], [0.75, 2.669, 18.126], [7.871, 2.674, 18.146], [2.42, 2.646, 21.665], [9.419, 7.9, 21.671], [7.669, 9.014, 21.962], [9.418, 10.426, 21.481], [6.015, 5.19, 19.377], [5.918, 7.9, 21.67], [2.418, 10.427, 21.478], [9.418, 6.421, 23.053], [9.417, 1.179, 23.062], [2.418, 6.422, 23.053], [4.19, 9.26, 19.74], [9.377, 5.426, 19.26], [0.669, 2.323, 23.477], [9.577, 10.455, 19.303], [5.918, 1.175, 23.06], [6.572, 3.498, 13.84], [2.291, 2.822, 14.464], [2.612, 0.611, 14.821], [5.405, 1.053, 17.636], [2.533, 3.872, 18.03], [9.165, 4.59, 15.109], [3.012, 7.104, 18.838], [9.418, 2.648, 21.667], [4.173, 10.379, 23.434], [4.419, 2.65, 15.78], [4.17, 5.126, 23.423], [6.137, 8.877, 18.034], [7.635, 6.619, 19.735], [7.596, 1.199, 19.457], [9.519, 2.673, 15.148], [9.42, 5.175, 21.465], [5.917, 2.647, 21.666], [7.668, 3.762, 21.948], [2.419, 7.901, 21.67], [4.196, 4.225, 19.803], [4.188, 0.327, 16.127], [2.419, 1.177, 23.06], [7.728, 9.239, 19.877], [0.669, 7.567, 23.482], [0.6, 3.971, 19.806], [0.897, 1.23, 19.544], [8.929, 8.142, 15.192], [7.427, 9.493, 13.149], [1.638, 10.056, 13.765], [4.854, 9.603, 12.267], [5.881, 3.57, 18.049], [4.403, 8.041, 18.302], [5.424, 10.236, 14.762], [10.092, 9.49, 16.161], [1.976, 4.227, 11.518], [7.667, 7.949, 18.467], [0.394, 2.828, 13.519], [6.04, 3.436, 15.487], [9.53, 0.537, 15.47], [8.516, 8.182, 13.393], [2.42, 5.507, 12.617], [2.535, 4.727, 14.196], [5.366, 6.555, 18.177], [0.318, 0.367, 12.99], [0.999, 8.987, 15.012], [6.293, 5.11, 15.879], [7.72, 6.658, 13.537], [8.332, 6.575, 17.433], [4.148, 2.65, 18.363]]}, "run_times": ["melt and quench of 2 cells with the learned potential PET-MAD, 64 runs (169 atoms): 2,138 to 6,758 s each on 4 vCPUs (AMD EPYC, Intel Xeon).", "r²SCAN relaxation, 127 runs (169 atoms): 109 to 902 s each on 16 vCPUs (AMD EPYC, Intel Xeon).", "HSE06 single point, 4 runs (169 atoms): 449 to 876 s each on 16 vCPUs (AMD EPYC, Intel Xeon)."]}